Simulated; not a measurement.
{"formula": "W8Cr", "space_group": "I4/mmm", "property": "Bader charges", "method": {"name": "r²SCAN, with Bader's analysis of the density", "program": "our DFT code", "known_error": "In our tests on over 100 crystals, our DFT code's and VASP's mean charges of an element differed by 0.01 e in the median, and by about 0.3 e at most, in perchlorates, where our DFT code's match a calculation with all the electrons."}, "notes": ["A Bader charge is not an oxidation state: in a salt it's usually smaller, and in an alloy it also counts how the atoms share the space.", "Our own script averages the atoms' charges, and gives any maximum of the density on a bond between two like atoms of a non-metal or metalloid to those atoms.", "Electrons between the atoms, as in an electride, count as an atom's unless the density has a maximum there.", "The values leave out spin–orbit coupling.", "The remaining notes are on the crystal's structure and ground state.", "r²SCAN puts the magnetic metals Cr, Fe and Co too low in energy beside many of their compounds, so one that has been made can seem unstable, most of all where that element is among its competing phases."], "values": {"mean_charges_e": {"W": -0.04, "Cr": 0.36}, "mean_basin_volumes_Å3": {"W": 16.0, "Cr": 11.2}}, "structure": {"cell": {"a": 9.414, "c": 3.143}, "sites": [["W", "8h", 0.3361, 0.3361, 0], ["W", "8i", 0.3315, 0, 0], ["Cr", "2a", 0, 0, 0]], "relaxed_in": "r²SCAN", "starting_structure": "a calculated one from the Alexandria database"}, "ground_state": {"method": "r²SCAN", "program": "our DFT code", "energy_above_hull_meV_per_atom": 69, "magnetic_order": "none"}, "run_times": {"this_property": ["Our DFT code, r²SCAN single point with Bader charges (9 atoms, 648 k-points): 1.7 min on 4 vCPUs (Intel Xeon)."]}}